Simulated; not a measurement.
{"material": "amorphous Al₆₀Zr₂₆Mg₁₄ oxide", "nominal_atomic_percent": {"Al": 23.44, "Mg": 5.47, "O": 60.94, "Zr": 10.16}, "how_its_cells_were_made": "The learned potential PET-MAD-S 1.6 cooled 6 melts of about 101 atoms (starting temperature 3500 to 4000 K) at 76 to 89 K/ps, with its pressure corrected to DFT's, to 45% of their starting temperature, and then to 300 K in a few ps. VASP, in r²SCAN+rVV10 without spin, then relaxed each glass's atoms and volume at 0 K. Springs kept the hot anions from pairing. So fast a quench leaves more disorder than a real glass has, and the composition may really crystallise or unmix.", "cell": "Number 1 of 6. One cell's values scatter about the glass's.", "atoms_in_the_cell": {"Al": 24, "Mg": 6, "O": 62, "Zr": 10}, "structure": {"method": "A learned potential's quench, last relaxed in r²SCAN+rVV10 by our DFT code.", "cubic_cell_side_angstrom": 10.643, "positions_angstrom": {"Al": [[9.07, 4.97, 9.4], [6.53, 7.49, 1.11], [2.59, 0.54, 0.17], [4.96, 8.97, 7.5], [0.26, 9.3, 5.55], [0.79, 7.44, 3.11], [8.88, 2.42, 7.76], [10.18, 7.76, 8.23], [7.03, 5.0, 7.05], [8.18, 10.26, 4.8], [7.73, 9.43, 9.39], [6.74, 0.45, 2.37], [9.89, 2.56, 2.87], [4.98, 5.77, 4.74], [6.31, 0.79, 7.11], [3.07, 10.63, 6.58], [6.25, 8.41, 3.79], [1.94, 5.11, 5.01], [9.84, 6.33, 5.76], [3.28, 3.26, 0.82], [10.58, 10.05, 10.2], [4.12, 6.18, 7.53], [1.19, 5.23, 7.97], [0.88, 10.39, 2.62]], "Mg": [[5.21, 0.72, 4.63], [8.93, 8.88, 1.84], [3.83, 9.47, 1.95], [2.52, 2.11, 3.27], [7.39, 7.86, 6.83], [0.11, 1.41, 5.44]], "O": [[4.59, 4.98, 3.2], [6.43, 3.31, 0.08], [3.27, 9.16, 7.88], [7.25, 8.81, 5.17], [10.21, 4.3, 2.6], [6.36, 9.77, 8.25], [8.93, 2.07, 1.48], [2.22, 3.43, 4.75], [4.19, 2.49, 2.09], [7.17, 0.83, 5.51], [7.47, 4.29, 3.18], [2.45, 0.36, 1.96], [3.09, 2.12, 10.18], [0.53, 1.35, 3.36], [9.13, 3.21, 9.3], [5.51, 2.3, 6.32], [4.91, 7.35, 4.04], [1.51, 10.36, 5.96], [3.57, 5.48, 5.82], [4.55, 6.86, 9.33], [6.7, 5.77, 0.94], [1.8, 3.6, 1.62], [10.56, 9.83, 1.28], [10.41, 7.0, 1.72], [0.61, 8.6, 9.36], [4.25, 4.72, 0.65], [5.38, 7.37, 6.91], [2.23, 6.48, 0.48], [7.47, 1.47, 8.27], [6.23, 4.79, 5.44], [2.4, 6.51, 8.07], [0.61, 5.32, 6.17], [1.07, 0.68, 9.91], [9.29, 5.23, 0.44], [2.29, 3.86, 7.55], [5.21, 4.75, 7.86], [0.4, 9.07, 3.79], [1.01, 4.23, 9.61], [8.17, 10.32, 3.04], [5.5, 9.97, 3.14], [4.85, 7.82, 1.36], [10.25, 6.01, 8.52], [9.19, 2.49, 4.5], [3.39, 1.25, 4.97], [2.91, 1.46, 7.54], [9.85, 6.62, 4.05], [3.31, 9.62, 10.59], [10.55, 2.05, 7.34], [8.24, 6.2, 6.39], [8.97, 10.63, 9.81], [7.47, 5.38, 8.79], [1.87, 6.03, 3.53], [7.43, 7.62, 2.66], [6.34, 1.95, 3.29], [2.43, 8.2, 2.52], [8.57, 8.35, 8.3], [10.54, 7.86, 6.48], [4.89, 10.35, 6.36], [9.61, 10.43, 5.68], [6.6, 0.56, 0.67], [7.58, 8.54, 0.24], [8.07, 3.56, 6.73]], "Zr": [[7.31, 2.99, 4.89], [7.9, 1.81, 10.49], [0.69, 5.1, 0.89], [3.54, 6.51, 2.17], [8.76, 5.72, 2.43], [5.7, 5.11, 9.84], [1.44, 2.37, 8.7], [3.58, 2.93, 6.23], [2.76, 7.93, 9.63], [5.8, 3.72, 2.04]]}}, "density": {"method": "The volume that VASP's r²SCAN+rVV10 gave after the learned potential's quench.", "known_error": "It was 4% from the measured density (root mean square) in 45 oxide glasses and dense films.", "g_per_cm3": 3.72}, "thermal_conductivity": {"method": "Calculated by the harmonic theory of Allen and Feldman, in r²SCAN+rVV10 without spin, by our plane-wave PAW DFT code. That relaxed the cell's atoms again at its volume, to 0.003 eV/Å, and found its force constants by perturbation theory, at 500 eV and Γ. They were interpolated to 4×4×4 wavevectors, with the long-ranged forces of the Born charges. A mode's diffusivity sums its couplings to the others by the heat flux, and we gave that sum's delta function a Gaussian's standard deviation of 1.3 meV, which is four spacings of the lower half of the modes. The modes have Bose–Einstein statistics, and the structure is frozen at every temperature. Anharmonicity, the long free paths of sound waves, any electrons' heat and a film's interfaces are left out.", "known_error": "It usually reads low, and it failed its check on films. For about 55 bulk oxide glasses at room temperature, it gave a median 0.8 of the measured value, and 0.65 to 1.1 for eight in ten. About a quarter of those were measured as diffusivities, which we multiplied by our own heat capacities. For 19 oxide and nitride films the median was 0.8 too, but that range was 0.5 to 1.6, and it predicted the changes between one laboratory's films no better than assuming none. In–Zn and In–Ga–Zn oxides read 0.45 to 0.75, and no oxide of Hf or Zr could be checked. Other temperatures are nearly unchecked, and the cold values can be much lower still, as Si₃N₄'s was at 100 K.", "at_300_k_w_per_m_k": 1.18, "along_x_y_and_z_at_300_k_w_per_m_k": [1.16, 1.17, 1.19], "by_temperature_w_per_m_k": {"100 K": 0.505, "150 K": 0.76, "200 K": 0.946, "250 K": 1.08, "300 K": 1.18, "400 K": 1.3, "500 K": 1.37, "600 K": 1.41}}, "dielectric_response": {"method": "Perturbation theory in r²SCAN+rVV10 by our DFT code, on a shifted 2×2×2 mesh, with the ions' part from the harmonic modes at Γ. One soft mode can dominate that part in a cell.", "known_error": "These weren't themselves checked against measurements. In 356 oxide cells both constants were a median 2% above those of a method in VASP, whose static constant erred by about 25% against measured oxides. That one was 1.6 to 1.8 times too high for five of nine films with much La or Zr, and only 0.4 to 0.6 of the four highest measured constants, those of Nb₂O₅, SrTa₂O₆, LaLuO₃ and a bismuth borate.", "electronic_dielectric_constant": 3.25, "static_dielectric_constant": 11.9, "mean_born_charges_e": {"Al": 2.77, "Mg": 2.12, "O": -2.03, "Zr": 4.67}}, "run_times": ["r²SCAN+rVV10 relaxation, perturbation theory with a field and Allen–Feldman sums in our DFT code (102 atoms): 451 s on 16 vCPUs (AMD EPYC)."]}